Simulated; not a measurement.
{"formula": "TiO", "space_group": "P-62m", "property": "Bader charges", "method": {"name": "r²SCAN+U (U = 1.4 eV on Ti), with Bader's analysis of the density", "program": "our DFT code", "known_error": "In our tests on over 100 crystals, our DFT code's and VASP's mean charges of an element differed by 0.01 e in the median, and by about 0.3 e at most, in perchlorates, where our DFT code's match a calculation with all the electrons."}, "notes": ["Sites are numbered by element in the order of the structure's list, and are given only where an element's atoms differ by 0.05 e or more.", "A Bader charge is not an oxidation state: in a salt it's usually smaller, and in an alloy it also counts how the atoms share the space.", "Our own script averages the atoms' charges, and gives any maximum of the density on a bond between two like atoms of a non-metal or metalloid to those atoms.", "Electrons between the atoms, as in an electride, count as an atom's unless the density has a maximum there.", "The remaining notes are on the crystal's structure and ground state.", "r²SCAN+U can choose the wrong magnetic order, or give one to a crystal that really has none.", "A U can give moments to a compound with one d electron that really has none, as it does the metal SrVO₃, and VO₂, whose ions really pair."], "caution": "The crystal's structure or ground state is in some doubt; see the notes after the results.", "structure": {"cell": {"a": 5.009, "c": 2.893}, "sites": [["Ti", "1a", 0, 0, 0], ["Ti", "2d", "1/3", "2/3", 0.5], ["O", "3f", 0.3917, 0, 0]], "relaxed_in": "r²SCAN+U (U = 1.4 eV on Ti)", "starting_structure": "a calculated one from the Materials Project"}, "values": {"mean_charges_e": {"Ti": 1.41, "O": -1.41}, "charges_of_unlike_sites_e": {"Ti1": 1.22, "Ti2": 1.51}, "mean_basin_volumes_Å3": {"Ti": 10.8, "O": 10.2}}, "ground_state": {"method": "r²SCAN+U", "program": "our DFT code", "energy_above_hull_meV_per_atom": 13, "magnetic_order": "antiferromagnetic"}, "notes_on_the_results": {"notes": ["The remaining notes are on the crystal's structure and ground state.", "The lowest calculated mixture of competing phases rests on the fitted energy of Ti, with which that metal's compounds are usually off by 0.1 eV for each of its atoms, and seldom by over 0.3. Alloys and other metal-rich compounds of Ti are left out in r²SCAN+U, and one of them might lower the mixture.", "The crystal comes out as a metal with its U, which suits insulators: a U favours moments, and an order of charges or orbitals that would open a gap can be missed."]}, "run_times": {"this_property": ["Our DFT code, r²SCAN+U single point with Bader charges (12 atoms, 900 k-points, spin-polarised): 41 s on 16 vCPUs (Intel Xeon)."]}}